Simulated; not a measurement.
{"formula": "Ca3Pd", "space_group": "Pnma", "property": "Bader charges", "method": {"name": "r²SCAN, with Bader's analysis of the density", "program": "our DFT code", "known_error": "In our tests on over 100 crystals, our DFT code's and VASP's mean charges of an element differed by 0.01 e in the median, and by about 0.3 e at most, in perchlorates, where our DFT code's match a calculation with all the electrons."}, "notes": ["Sites are numbered by element in the order of the structure's list, and are given only where an element's atoms differ by 0.05 e or more.", "A Bader charge is not an oxidation state: in a salt it's usually smaller, and in an alloy it also counts how the atoms share the space.", "Our own script averages the atoms' charges, and gives any maximum of the density on a bond between two like atoms of a non-metal or metalloid to those atoms.", "Electrons between the atoms, as in an electride, count as an atom's unless the density has a maximum there."], "structure": {"cell": {"a": 7.716, "b": 9.801, "c": 6.662}, "sites": [["Ca", "4c", 0.0426, 0.25, 0.1456], ["Ca", "8d", 0.1698, 0.0676, 0.6654], ["Pd", "4c", 0.3775, 0.25, 0.9532]], "relaxed_in": "r²SCAN", "starting_structure": "a calculated one from the Materials Project"}, "values": {"mean_charges_e": {"Ca": 1.04, "Pd": -3.11}, "charges_of_unlike_sites_e": {"Ca1": 1.07, "Ca2": 1.02}, "mean_basin_volumes_Å3": {"Ca": 21.9, "Pd": 60.2}}, "ground_state": {"method": "r²SCAN", "program": "our DFT code", "energy_above_hull_meV_per_atom": 0, "magnetic_order": "none"}, "run_times": {"this_property": ["Our DFT code, r²SCAN single point with Bader charges (16 atoms, 180 k-points): 18 s on 16 vCPUs (AMD EPYC)."]}}